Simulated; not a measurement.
{"material": "amorphous HfO₂ on monolayer MoS₂", "family": "amorphous insulators on monolayer channels", "design": {"channel": "MoS2", "host": "Hf", "guest": null, "share": 0.2, "nitrogen": 0}, "what": "one periodic stack of amorphous HfO₂ and monolayer MoS₂, with two interfaces", "formula": "Hf37Mo12H8O78S24", "method": "A stack is periodic, with one perfect trigonal prismatic sheet of 12 formula units between the two faces of a film of the insulator. The film was melted and quenched alone by the learned potential PET-MAD, with every mass set to 25 u, and four hydrogens on each face, which extra anions balance (two H₂O in an oxide). Restraints kept it within 21 Å, the anions apart, and each hydrogen on an anion near its face. That potential, with D3's dispersion, laid the sheet on the film and set the stack's height. Then r²SCAN+rVV10 relaxed its atoms for up to about eight steps at Γ, and r²SCAN at one other k-point lined up the sheet and the film's middle by the potentials at their atoms. The insulator's edges are medians over 6 cells of the glass alone, which PET-MAD quenched and r²SCAN relaxed. They are from PBE0 with 1/ε∞ of exact exchange, in one snapshot of PET-MAD's zero-point and 300 K vibrations. The sheet is cut from the 2H crystal, as r²SCAN+rVV10 relaxes that. Its edges are the free sheet's in HSE06, each moved as spin–orbit coupling moves r²SCAN's. The code is our DFT code, but for the crystal, the spin–orbit shifts and the glass's ε∞, which are VASP's.", "check_against_measurements": {"summary": "This method failed its check, against 20 barriers for holes by photoemission on MoS₂ and WS₂ of one or more layers. A change of insulator was 1.31 eV off (root mean square), where 0.5 was allowed and predicting no change gives 1.28. The values were 1.0 eV off, and the worst, one each of TiO₂ and ZnO, 2.5 eV. Three changes of channel on silica were 0.95 eV off, against 0.57. Six conduction edges by internal photoemission were from 0.4 eV too low to 1.4 eV too high. These figures are from before hydrogen was tethered to the anions in the melt. The channel's gap, which the barrier for electrons subtracts, is unchecked, as are the density, the permittivity and the bonds.", "properties": {}}, "caveats": ["The barriers rest on the dipoles of the film's faces, which the potential and the assumed amount of hydrogen set, and the standard errors leave that out. The potential feels no long-range field, and nothing keeps a film unpolarised. So a stack's barriers are for the film's middle, between faces whose own can differ by 2 eV. An insulator that is grown on a sheet may meet it quite differently, and its screening of the sheet's gap isn't included.", "A stack has a gap if r²SCAN gives it over 0.3 eV at its one k-point. The others are averaged in, and the mean is unsound if they are the majority.", "By our own rule, a cell is partly crystallised if its cations' strongest Bragg peak is over half a perfect crystal's. Glassy ones have 0.15 to 0.4 of it, and some lie between.", "The hybrid's gaps of these glasses can miss those of real films by about 2 eV either way. Silica's is 9.9 eV against a measured 8.9 (Afanas'ev and Stesmans, 2000).", "The quick quench leaves defects in some films, such as molecules of water, or silicon with under four anions."], "against_photoemission": "In this design's estimate for four sheets, against channels of more than one layer, the barrier for holes is 0.36 eV above the median of 2 series of measurements (whose values span 0.2 eV).", "this_stack": {"electron_barrier_ev": 2.592, "hole_barrier_ev": 1.551, "r2scan_gap_at_one_k_point_ev": 2.12}, "mean_of_all_stacks": {"electron_barrier_ev": 2.431, "hole_barrier_ev": 1.713, "percent_with_a_gap": 100.0}, "partly_crystallised": false, "strongest_bragg_peak_of_the_cations": 0.216, "closest_pair_across_without_hydrogen": {"atoms": "S–O", "angstrom": 3.0}, "hydrogens_on_no_anion": 0, "quench_ps": 13.8, "structure_from_learned_potential": {"lattice_angstrom": [[11.0, 0.0, 0.0], [-5.5, 9.526, 0.0], [0.0, 0.0, 23.96]], "sites_fractional": [["Mo", 0.1625, 0.639, 0.0591], ["S", 0.828, 0.3056, 0.9943], ["S", 0.8309, 0.3072, 0.1237], ["Mo", 0.3297, 0.9733, 0.0598], ["S", 0.9957, 0.6394, 0.9944], ["S", 0.9963, 0.6396, 0.1241], ["Mo", 0.164, 0.1391, 0.0588], ["S", 0.8298, 0.8053, 0.9945], ["S", 0.83, 0.8056, 0.1246], ["Mo", 0.3304, 0.4718, 0.0588], ["S", 0.9959, 0.1375, 0.9941], ["S", 0.9966, 0.139, 0.1228], ["Mo", 0.4966, 0.8052, 0.0597], ["S", 0.1634, 0.4728, 0.9938], ["S", 0.1623, 0.4703, 0.1227], ["Mo", 0.4968, 0.3066, 0.0599], ["S", 0.1633, 0.9722, 0.9944], ["S", 0.1627, 0.9731, 0.1243], ["Mo", 0.6638, 0.6392, 0.0597], ["S", 0.3312, 0.3058, 0.9941], ["S", 0.3293, 0.3056, 0.124], ["Mo", 0.8296, 0.9707, 0.0595], ["S", 0.4978, 0.6398, 0.9945], ["S", 0.4959, 0.6384, 0.1245], ["Mo", 0.6626, 0.1386, 0.0597], ["S", 0.3307, 0.807, 0.9948], ["S", 0.3291, 0.8055, 0.1244], ["Mo", 0.8289, 0.4731, 0.0593], ["S", 0.4962, 0.1403, 0.9952], ["S", 0.4966, 0.1398, 0.125], ["Mo", 0.996, 0.806, 0.0594], ["S", 0.6628, 0.4728, 0.9947], ["S", 0.6635, 0.4734, 0.1246], ["Mo", 0.9956, 0.3048, 0.0582], ["S", 0.6639, 0.9713, 0.9954], ["S", 0.6631, 0.9717, 0.1245], ["Hf", 0.5964, 0.5925, 0.6854], ["O", 0.8588, 0.5257, 0.5069], ["O", 0.8975, 0.5096, 0.3058], ["Hf", 0.068, 0.6911, 0.64], ["Hf", 0.451, 0.285, 0.4659], ["O", 0.4348, 0.4394, 0.4206], ["Hf", 0.5645, 0.6253, 0.4642], ["O", 0.6281, 0.3153, 0.4351], ["Hf", 0.958, 0.365, 0.7624], ["Hf", 0.2659, 0.485, 0.6847], ["O", 0.8638, 0.629, 0.8446], ["Hf", 0.2134, 0.0735, 0.5659], ["O", 0.8266, 0.7863, 0.3194], ["O", 0.9547, 0.8735, 0.7743], ["O", 0.898, 0.5093, 0.612], ["O", 0.0487, 0.3625, 0.3404], ["Hf", 0.7515, 0.8293, 0.7774], ["O", 0.5821, 0.4823, 0.5128], ["Hf", 0.1943, 0.3698, 0.5292], ["O", 0.4433, 0.8415, 0.5409], ["O", 0.9368, 0.6125, 0.4018], ["O", 0.7903, 0.2065, 0.7205], ["O", 0.0543, 0.569, 0.7936], ["O", 0.6755, 0.6742, 0.6074], ["Hf", 0.8844, 0.3543, 0.5407], ["O", 0.3198, 0.2811, 0.5405], ["O", 0.297, 0.1079, 0.7372], ["Hf", 0.2445, 0.7073, 0.7629], ["O", 0.0111, 0.0278, 0.5661], ["Hf", 0.4071, 0.232, 0.6755], ["O", 0.7378, 0.1474, 0.2454], ["O", 0.0731, 0.3135, 0.7109], ["Hf", 0.2495, 0.4451, 0.4027], ["O", 0.889, 0.7404, 0.5513], ["O", 0.5579, 0.959, 0.6334], ["O", 0.6563, 0.8083, 0.7025], ["Hf", 0.8776, 0.1621, 0.3115], ["O", 0.7756, 0.9562, 0.5953], ["O", 0.6554, 0.7978, 0.5133], ["O", 0.9077, 0.2627, 0.8319], ["O", 0.9811, 0.2216, 0.5393], ["O", 0.2303, 0.2899, 0.3459], ["O", 0.8824, 0.7093, 0.6752], ["O", 0.4688, 0.0841, 0.4858], ["O", 0.6265, 0.7756, 0.8443], ["Hf", 0.5309, 0.0599, 0.5641], ["Hf", 0.2107, 0.4234, 0.276], ["Hf", 0.448, 0.7947, 0.3559], ["O", 0.1204, 0.791, 0.7276], ["O", 0.941, 0.9402, 0.452], ["O", 0.7562, 0.6823, 0.424], ["Hf", 0.8396, 0.0143, 0.5107], ["Hf", 0.5668, 0.7965, 0.5922], ["O", 0.1795, 0.3673, 0.6126], ["O", 0.0272, 0.2454, 0.2461], ["O", 0.361, 0.3899, 0.2534], ["Hf", 0.9114, 0.655, 0.7654], ["Hf", 0.6111, 0.0178, 0.7138], ["O", 0.6947, 0.9676, 0.326], ["O", 0.7051, 0.991, 0.7841], ["Hf", 0.8825, 0.8507, 0.6192], ["O", 0.7598, 0.024, 0.4348], ["Hf", 0.3017, 0.9599, 0.4247], ["O", 0.7673, 0.2343, 0.3554], ["O", 0.8704, 0.3155, 0.4555], ["O", 0.9651, 0.0676, 0.3529], ["O", 0.9517, 0.0111, 0.6813], ["O", 0.5745, 0.7454, 0.3964], ["O", 0.3471, 0.5598, 0.4886], ["O", 0.1873, 0.571, 0.2393], ["O", 0.1479, 0.7997, 0.4765], ["O", 0.3255, 0.5856, 0.7576], ["O", 0.34, 0.7914, 0.4232], ["Hf", 0.7973, 0.609, 0.3438], ["O", 0.1409, 0.9314, 0.3795], ["Hf", 0.1084, 0.9745, 0.7111], ["O", 0.6753, 0.2978, 0.5736], ["O", 0.4661, 0.1774, 0.2795], ["O", 0.3308, 0.5839, 0.3362], ["Hf", 0.2428, 0.6889, 0.5042], ["Hf", 0.9484, 0.4387, 0.3887], ["O", 0.0995, 0.4927, 0.5345], ["Hf", 0.7508, 0.3305, 0.6629], ["Hf", 0.5365, 0.8889, 0.8385], ["O", 0.1482, 0.2707, 0.4517], ["O", 0.1031, 0.8993, 0.6293], ["Hf", 0.668, 0.1545, 0.4369], ["Hf", 0.5621, 0.0762, 0.2978], ["O", 0.1341, 0.5317, 0.4275], ["Hf", 0.0025, 0.186, 0.633], ["O", 0.1696, 0.6078, 0.6828], ["O", 0.5897, 0.0514, 0.8844], ["O", 0.7141, 0.1171, 0.5224], ["O", 0.8496, 0.4621, 0.7275], ["Hf", 0.9397, 0.7223, 0.471], ["O", 0.8712, 0.2631, 0.6217], ["Hf", 0.1311, 0.101, 0.4029], ["O", 0.4417, 0.8985, 0.762], ["O", 0.6238, 0.4304, 0.6505], ["O", 0.4365, 0.6282, 0.6392], ["Hf", 0.7884, 0.885, 0.3823], ["O", 0.6077, 0.4701, 0.3268], ["O", 0.1887, 0.7413, 0.5768], ["O", 0.3946, 0.106, 0.602], ["O", 0.3173, 0.7587, 0.8485], ["O", 0.2321, 0.0711, 0.4789], ["O", 0.7021, 0.6261, 0.7585], ["O", 0.2086, 0.16, 0.6454], ["O", 0.4089, 0.4132, 0.7007], ["Hf", 0.423, 0.3119, 0.3161], ["O", 0.5586, 0.1721, 0.6913], ["Hf", 0.7313, 0.5262, 0.5708], ["O", 0.3582, 0.1775, 0.392], ["O", 0.4278, 0.8782, 0.2847], ["O", 0.5029, 0.0233, 0.3798], ["H", 0.9713, 0.541, 0.2782], ["H", 0.0164, 0.2019, 0.2097], ["H", 0.7664, 0.2168, 0.2161], ["H", 0.2499, 0.671, 0.2423], ["H", 0.6643, 0.128, 0.9041], ["H", 0.2668, 0.6916, 0.8774], ["H", 0.9142, 0.6133, 0.8738], ["H", 0.8376, 0.1641, 0.8294]]}, "structure_after_r2scan": {"lattice_angstrom": [[11.0, 0.0, 0.0], [-5.5, 9.526, 0.0], [0.0, 0.0, 23.96]], "sites_fractional": [["Mo", 0.1406, 0.5741, 0.0563], ["S", 0.8071, 0.2415, 0.9914], ["S", 0.8079, 0.2414, 0.1203], ["Mo", 0.3073, 0.9085, 0.0567], ["S", 0.9741, 0.575, 0.9911], ["S", 0.9745, 0.5747, 0.1217], ["Mo", 0.1414, 0.0748, 0.0563], ["S", 0.8071, 0.7411, 0.9912], ["S", 0.8076, 0.7414, 0.1218], ["Mo", 0.3079, 0.4079, 0.0564], ["S", 0.9741, 0.0738, 0.991], ["S", 0.9747, 0.0749, 0.1213], ["Mo", 0.4743, 0.7408, 0.0565], ["S", 0.1416, 0.4081, 0.9908], ["S", 0.1409, 0.4073, 0.121], ["Mo", 0.4743, 0.2414, 0.0571], ["S", 0.1409, 0.908, 0.9912], ["S", 0.1407, 0.9083, 0.1218], ["Mo", 0.6408, 0.5747, 0.0567], ["S", 0.3084, 0.2413, 0.9913], ["S", 0.3074, 0.2412, 0.1219], ["Mo", 0.8071, 0.9075, 0.0565], ["S", 0.4747, 0.5745, 0.9912], ["S", 0.4739, 0.5744, 0.1219], ["Mo", 0.6396, 0.0735, 0.0562], ["S", 0.3075, 0.7414, 0.9914], ["S", 0.3075, 0.7414, 0.1211], ["Mo", 0.8074, 0.4089, 0.0563], ["S", 0.4729, 0.075, 0.9919], ["S", 0.4743, 0.0743, 0.1223], ["Mo", 0.9741, 0.7415, 0.0564], ["S", 0.6402, 0.408, 0.9914], ["S", 0.6414, 0.4084, 0.1221], ["Mo", 0.9751, 0.2413, 0.0557], ["S", 0.6404, 0.907, 0.9913], ["S", 0.6403, 0.9073, 0.1217], ["Hf", 0.6039, 0.6123, 0.6866], ["O", 0.8652, 0.5475, 0.5083], ["O", 0.903, 0.5345, 0.3092], ["Hf", 0.0745, 0.7106, 0.6422], ["Hf", 0.4571, 0.3055, 0.4678], ["O", 0.4416, 0.4598, 0.422], ["Hf", 0.5696, 0.646, 0.4662], ["O", 0.6326, 0.3356, 0.4357], ["Hf", 0.9676, 0.3875, 0.7634], ["Hf", 0.2727, 0.5051, 0.686], ["O", 0.8729, 0.6473, 0.847], ["Hf", 0.2194, 0.0934, 0.5682], ["O", 0.8304, 0.8059, 0.3217], ["O", 0.9654, 0.8942, 0.776], ["O", 0.9051, 0.5317, 0.6128], ["O", 0.0488, 0.3796, 0.337], ["Hf", 0.764, 0.8546, 0.7754], ["O", 0.5878, 0.5021, 0.5143], ["Hf", 0.2001, 0.3897, 0.5306], ["O", 0.4511, 0.8634, 0.5421], ["O", 0.9398, 0.6294, 0.4035], ["O", 0.7993, 0.231, 0.7214], ["O", 0.0632, 0.5896, 0.7963], ["O", 0.6827, 0.6956, 0.6088], ["Hf", 0.8911, 0.3763, 0.5409], ["O", 0.325, 0.3014, 0.5426], ["O", 0.307, 0.1273, 0.7383], ["Hf", 0.2526, 0.7274, 0.7651], ["O", 0.0189, 0.0513, 0.5691], ["Hf", 0.4138, 0.2533, 0.677], ["O", 0.7456, 0.1763, 0.2482], ["O", 0.0802, 0.3337, 0.7125], ["Hf", 0.2571, 0.464, 0.4034], ["O", 0.8958, 0.7631, 0.552], ["O", 0.5663, 0.9833, 0.6343], ["O", 0.6646, 0.8287, 0.7011], ["Hf", 0.8838, 0.179, 0.3118], ["O", 0.7829, 0.9784, 0.5972], ["O", 0.6609, 0.8176, 0.5154], ["O", 0.9105, 0.2767, 0.8315], ["O", 0.9873, 0.2423, 0.54], ["O", 0.2344, 0.3082, 0.3479], ["O", 0.891, 0.7315, 0.6764], ["O", 0.4749, 0.1047, 0.4871], ["O", 0.6379, 0.7972, 0.8417], ["Hf", 0.539, 0.0836, 0.5652], ["Hf", 0.2153, 0.4345, 0.2752], ["Hf", 0.4482, 0.8089, 0.3563], ["O", 0.1281, 0.811, 0.7293], ["O", 0.9458, 0.9611, 0.4545], ["O", 0.7608, 0.7034, 0.426], ["Hf", 0.845, 0.0351, 0.5126], ["Hf", 0.5737, 0.8186, 0.5946], ["O", 0.1843, 0.3869, 0.614], ["O", 0.0334, 0.2486, 0.246], ["O", 0.361, 0.394, 0.2537], ["Hf", 0.9205, 0.677, 0.7675], ["Hf", 0.618, 0.0433, 0.7141], ["O", 0.7003, 0.9855, 0.3275], ["O", 0.716, 0.0151, 0.7829], ["Hf", 0.8895, 0.8717, 0.6208], ["O", 0.7633, 0.0429, 0.4369], ["Hf", 0.3069, 0.9788, 0.4267], ["O", 0.7711, 0.2495, 0.3565], ["O", 0.8753, 0.3369, 0.4559], ["O", 0.9697, 0.0867, 0.3556], ["O", 0.9585, 0.0311, 0.6838], ["O", 0.5759, 0.7637, 0.3985], ["O", 0.3531, 0.5798, 0.4902], ["O", 0.2134, 0.5806, 0.2296], ["O", 0.1543, 0.819, 0.4796], ["O", 0.3312, 0.6042, 0.7596], ["O", 0.3419, 0.808, 0.4239], ["Hf", 0.7981, 0.6288, 0.3466], ["O", 0.143, 0.948, 0.383], ["Hf", 0.1175, 0.9955, 0.7126], ["O", 0.6819, 0.3196, 0.5747], ["O", 0.4702, 0.1934, 0.2828], ["O", 0.3332, 0.5989, 0.3357], ["Hf", 0.2505, 0.7094, 0.506], ["Hf", 0.9538, 0.4574, 0.3883], ["O", 0.1056, 0.5128, 0.5348], ["Hf", 0.7603, 0.3547, 0.6638], ["Hf", 0.5487, 0.91, 0.8377], ["O", 0.1547, 0.2903, 0.4532], ["O", 0.1107, 0.9198, 0.631], ["Hf", 0.6734, 0.1743, 0.4378], ["Hf", 0.5681, 0.0942, 0.3], ["O", 0.1388, 0.5476, 0.4269], ["Hf", 0.0074, 0.2059, 0.6346], ["O", 0.1768, 0.6275, 0.6849], ["O", 0.6159, 0.0712, 0.8859], ["O", 0.7216, 0.1394, 0.5238], ["O", 0.8637, 0.4882, 0.7274], ["Hf", 0.9471, 0.7437, 0.4717], ["O", 0.8794, 0.2868, 0.6225], ["Hf", 0.1348, 0.1196, 0.4056], ["O", 0.4505, 0.9177, 0.7617], ["O", 0.6322, 0.4528, 0.6517], ["O", 0.4422, 0.6481, 0.6404], ["Hf", 0.791, 0.9047, 0.384], ["O", 0.6094, 0.4908, 0.3276], ["O", 0.1964, 0.7589, 0.5795], ["O", 0.4018, 0.1276, 0.6036], ["O", 0.3297, 0.7853, 0.8501], ["O", 0.2368, 0.0892, 0.4816], ["O", 0.7132, 0.6501, 0.7589], ["O", 0.2153, 0.1809, 0.6476], ["O", 0.4159, 0.4342, 0.7022], ["Hf", 0.4271, 0.3275, 0.3184], ["O", 0.5671, 0.1962, 0.6928], ["Hf", 0.7381, 0.5487, 0.5717], ["O", 0.3613, 0.1956, 0.3945], ["O", 0.435, 0.8969, 0.2854], ["O", 0.507, 0.0408, 0.3816], ["H", 0.9029, 0.5029, 0.2719], ["H", 0.0324, 0.1949, 0.2139], ["H", 0.7614, 0.1928, 0.2084], ["H", 0.2634, 0.6811, 0.2343], ["H", 0.7041, 0.1568, 0.8907], ["H", 0.2815, 0.7272, 0.8819], ["H", 0.9225, 0.6233, 0.8737], ["H", 0.8476, 0.1779, 0.8228]]}, "definitions": "The barrier for holes is the channel's valence edge less the insulator's, and that for electrons is the insulator's conduction edge less the channel's. By our own rule, the glass's valence edge passes over one filled level for every 20 anions, which in oxides usually puts it 0.2 to 0.7 eV under the highest, and with nitrogen can put it further. Its conduction edge passes over up to as many empty levels that are spread over fewer than ten atoms.", "run_times": ["r²SCAN and HSE06 on the channel in our DFT code, 2 runs (3 to 12 atoms): 8 to 30 s each on 16 vCPUs (AMD EPYC, Intel Xeon).", "melt, quench and vibrations of the glass with PET-MAD, 6 runs (99 atoms): 858 to 1,550 s each on 4 vCPUs (AMD EPYC, Intel Xeon).", "r²SCAN relaxation of the glass in our DFT code, 6 runs (99 atoms): 121 to 575 s each on 16 vCPUs (AMD EPYC, Intel Xeon).", "levels of the glass in our DFT code, once with HSE06 and twice with dielectric-dependent PBE0, 6 runs (99 atoms): 457 to 883 s each on 16 vCPUs (AMD EPYC, Intel Xeon).", "melt and quench of the film with PET-MAD, 16 runs (123 atoms): 1,897 to 2,821 s each on 4 vCPUs (AMD EPYC).", "relaxation of the sheet on the film with PET-MAD and D3, 16 runs (159 atoms): 453 to 829 s each on 4 vCPUs (AMD EPYC).", "r²SCAN+rVV10 relaxation of the stack in our DFT code, 16 runs (159 atoms): 71 to 207 s each on 16 vCPUs (AMD EPYC, Intel Xeon)."]}